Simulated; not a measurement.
{"series": "one dangling bond's passivants (at H102, a dangling bond on Si, backed by one Ge, one O and one Si) in a stack of HfO₂/SiO₂ on Si₀.₅Ge₀.₅(001), by the passivant", "what_changes": "the passivant", "about": "These values are gathered from the members' own records, and the series may have further members that aren't given here. A pair of members is compared in the methods that have both. The methods disagree on it if two put it in opposite orders, each by more than any stated margin, and it's otherwise too close to tell if one is within that margin. Signs are counted likewise. A percentage is null where the mean size is within the margin. Agreement between methods doesn't show that they're right.", "quantities": [{"quantity": "the energy that passivation takes up, in eV, with atoms exchanged with their elements and the Fermi level at mid-gap in Si₀.₅Ge₀.₅", "methods_and_checks": ["Plane-wave PAW DFT, with waves that fade out about a cutoff of 510 eV and end at 561, the one k-point (¼, ¼, ¼) and 0.01 eV of Gaussian smearing. The meta-GGA r²SCAN and the screened hybrid HSE06 each relaxed all the atoms, at a fixed lattice. The learned potential PET-MAD proposed the forms. Each defect is in its lowest held charge, and a group such as OH is whole unless a note says otherwise. A layer's band edges are calculated apart, in the same functional on a k-mesh, and lined up by the potential at its inner atoms. They are the bulk material's, and lack a thin layer's confinement, though a monolayer's are those of the lone sheet. A crystal's have r²SCAN's shift from spin–orbit coupling, which nothing else has, and a glass's lie in the tails of its bands. Against 10 measured activation energies of H₂'s reaction with dangling bonds and of the H's loss, with zero-point terms, HSE06 was 0.35 eV off on average (16% of their size). That missed our marks, but beat predicting no change between like cases. The others' mean misses were: HISS 0.36 eV (17%), r²SCAN 0.39 eV (18%). At the Si and Ge of a channel, its barriers counted from H₂ in the gas were on average 0.33 eV too low (21%), and its energies to free an H atom 0.48 eV too high (18%). Some of the measured barriers count from H₂ dissolved in the oxide, which could move that first error by 0.1 eV (6%) either way. Those are all in Si, SiGe, SiC or SiO₂, and no other material's, passivant's or step's energy was checked. r²SCAN's anharmonic X–H stretches were on average 2.6% from 12 measured ones, some of them on free surfaces. That failed our check, as it did no better between like cases than predicting no change. Against 10 measured levels of dangling bonds at Si and SiC under SiO₂, HSE06 was 0.58 eV off on average (28% of the gap). That failed our check, as it did no better between like cases than predicting no change. On Si its +1/0 levels were on average 0.31 eV too low (28%), and its 0/−1 levels 0.13 eV too high (12%). On SiC those of a C adatom over a second-layer C, which may not be the measured centre, were 2.01 eV too high (62%). Against 46 measured levels of main-group defects in bulk crystals, placed in the middle of such stacks' channels, HSE06 gave a value for 43, and was 0.13 eV off on average (7% of the gap). That missed our marks, but beat predicting no change between like cases. Against 24 measured levels of transition metals placed likewise, HSE06 was 0.18 eV off on average (13% of the gap). That passed our check. Against 9 measured levels in insulators, which are less surely assigned, HSE06 gave a value for 7, and was 0.54 eV off on average (8% of the insulator's calculated gap), mostly too low. That missed our marks, but beat predicting no change between like cases. Against 36 measured valence offsets at insulators, HSE06 was 0.73 eV off on average (36% of their size), mostly too low. That missed our marks, but beat predicting no change between like cases. HSE06's isotropic hyperfine couplings were a median of 22% from 9 measured ones. That missed our marks, but beat predicting no change between like cases. For HfO₂/SiO₂ on Si₀.₅Ge₀.₅(001), the HSE06 barrier for holes from amorphous HfO₂ into amorphous SiO₂, as a mean over its interfaces, is 0.54 eV (53%) under the median of 2 laboratories' measurements. For HfO₂/SiO₂ on Si₀.₅Ge₀.₅(001), the HSE06 barrier for electrons from Si₀.₅Ge₀.₅ into amorphous SiO₂, as a mean over its interfaces, is 0.75 eV (24%) under one laboratory's measurement. "], "members": [{"member": "As in place of the Si", "HSE06": -0.05, "HISS": -0.05, "r²SCAN": 0.01}, {"member": "B in place of the Si", "HSE06": -0.38, "HISS": -0.31, "r²SCAN": -0.3}, {"member": "Cl", "note": "The stack was built round an H atom at this site, so a larger passivant may have less room than one that was there as the insulator grew.", "HSE06": -2.49, "HISS": -2.66, "r²SCAN": -2.68}, {"member": "F", "note": "The stack was built round an H atom at this site, so a larger passivant may have less room than one that was there as the insulator grew.", "HSE06": -5.2, "HISS": -5.46, "r²SCAN": -5.3}, {"member": "H", "HISS": -1.34, "r²SCAN": -1.22}, {"member": "NH₂", "note": "The stack was built round an H atom at this site, so a larger passivant may have less room than one that was there as the insulator grew.", "HSE06": -2.4, "HISS": -2.63, "r²SCAN": -2.47}, {"member": "O", "note": "At mid-gap HSE06 has the charge 0 when bare, and −1 with the passivant. The stack was built round an H atom at this site, so a larger passivant may have less room than one that was there as the insulator grew. In HSE06 the passivant isn't only a cap, as it also bonds to other atoms: in charge −1, Si175. Such a charge's energies aren't those of one bond.", "HSE06": -4.72, "HISS": -4.94, "r²SCAN": -4.87}, {"member": "OH", "note": "The stack was built round an H atom at this site, so a larger passivant may have less room than one that was there as the insulator grew.", "HSE06": -4.46, "HISS": -4.73, "r²SCAN": -4.52}, {"member": "P in place of the Si", "HSE06": -0.3, "HISS": -0.28, "r²SCAN": -0.2}, {"member": "SH", "note": "The stack was built round an H atom at this site, so a larger passivant may have less room than one that was there as the insulator grew.", "HSE06": -1.41, "HISS": -1.59, "r²SCAN": -1.46}, {"member": "Sb in place of the Si", "HSE06": 0.18, "HISS": 0.19, "r²SCAN": 0.16}]}, {"quantity": "the level 0/−1 with the passivant, in eV over the valence edge of Si₀.₅Ge₀.₅", "methods_and_checks": ["Plane-wave PAW DFT, with waves that fade out about a cutoff of 510 eV and end at 561, the one k-point (¼, ¼, ¼) and 0.01 eV of Gaussian smearing. The meta-GGA r²SCAN and the screened hybrid HSE06 each relaxed all the atoms, at a fixed lattice. The learned potential PET-MAD proposed the forms. Each defect is in its lowest held charge, and a group such as OH is whole unless a note says otherwise. A layer's band edges are calculated apart, in the same functional on a k-mesh, and lined up by the potential at its inner atoms. They are the bulk material's, and lack a thin layer's confinement, though a monolayer's are those of the lone sheet. A crystal's have r²SCAN's shift from spin–orbit coupling, which nothing else has, and a glass's lie in the tails of its bands. Against 10 measured activation energies of H₂'s reaction with dangling bonds and of the H's loss, with zero-point terms, HSE06 was 0.35 eV off on average (16% of their size). That missed our marks, but beat predicting no change between like cases. The others' mean misses were: HISS 0.36 eV (17%), r²SCAN 0.39 eV (18%). At the Si and Ge of a channel, its barriers counted from H₂ in the gas were on average 0.33 eV too low (21%), and its energies to free an H atom 0.48 eV too high (18%). Some of the measured barriers count from H₂ dissolved in the oxide, which could move that first error by 0.1 eV (6%) either way. Those are all in Si, SiGe, SiC or SiO₂, and no other material's, passivant's or step's energy was checked. r²SCAN's anharmonic X–H stretches were on average 2.6% from 12 measured ones, some of them on free surfaces. That failed our check, as it did no better between like cases than predicting no change. Against 10 measured levels of dangling bonds at Si and SiC under SiO₂, HSE06 was 0.58 eV off on average (28% of the gap). That failed our check, as it did no better between like cases than predicting no change. On Si its +1/0 levels were on average 0.31 eV too low (28%), and its 0/−1 levels 0.13 eV too high (12%). On SiC those of a C adatom over a second-layer C, which may not be the measured centre, were 2.01 eV too high (62%). Against 46 measured levels of main-group defects in bulk crystals, placed in the middle of such stacks' channels, HSE06 gave a value for 43, and was 0.13 eV off on average (7% of the gap). That missed our marks, but beat predicting no change between like cases. Against 24 measured levels of transition metals placed likewise, HSE06 was 0.18 eV off on average (13% of the gap). That passed our check. Against 9 measured levels in insulators, which are less surely assigned, HSE06 gave a value for 7, and was 0.54 eV off on average (8% of the insulator's calculated gap), mostly too low. That missed our marks, but beat predicting no change between like cases. Against 36 measured valence offsets at insulators, HSE06 was 0.73 eV off on average (36% of their size), mostly too low. That missed our marks, but beat predicting no change between like cases. HSE06's isotropic hyperfine couplings were a median of 22% from 9 measured ones. That missed our marks, but beat predicting no change between like cases. For HfO₂/SiO₂ on Si₀.₅Ge₀.₅(001), the HSE06 barrier for holes from amorphous HfO₂ into amorphous SiO₂, as a mean over its interfaces, is 0.54 eV (53%) under the median of 2 laboratories' measurements. For HfO₂/SiO₂ on Si₀.₅Ge₀.₅(001), the HSE06 barrier for electrons from Si₀.₅Ge₀.₅ into amorphous SiO₂, as a mean over its interfaces, is 0.75 eV (24%) under one laboratory's measurement. "], "members": [{"member": "As in place of the Si", "note": "In HSE06 these two charges are never the lowest together.", "HISS": 1.39, "TASK": 0.46, "r²SCAN": 0.64}, {"member": "Sb in place of the Si", "note": "In HSE06 these two charges are never the lowest together.", "HSE06": 1.08, "HISS": 1.5, "TASK": 0.71}]}, {"quantity": "the level 0/−2 with the passivant, in eV over the valence edge of Si₀.₅Ge₀.₅", "methods_and_checks": ["Plane-wave PAW DFT, with waves that fade out about a cutoff of 510 eV and end at 561, the one k-point (¼, ¼, ¼) and 0.01 eV of Gaussian smearing. The meta-GGA r²SCAN and the screened hybrid HSE06 each relaxed all the atoms, at a fixed lattice. The learned potential PET-MAD proposed the forms. Each defect is in its lowest held charge, and a group such as OH is whole unless a note says otherwise. A layer's band edges are calculated apart, in the same functional on a k-mesh, and lined up by the potential at its inner atoms. They are the bulk material's, and lack a thin layer's confinement, though a monolayer's are those of the lone sheet. A crystal's have r²SCAN's shift from spin–orbit coupling, which nothing else has, and a glass's lie in the tails of its bands. Against 10 measured activation energies of H₂'s reaction with dangling bonds and of the H's loss, with zero-point terms, HSE06 was 0.35 eV off on average (16% of their size). That missed our marks, but beat predicting no change between like cases. The others' mean misses were: HISS 0.36 eV (17%), r²SCAN 0.39 eV (18%). At the Si and Ge of a channel, its barriers counted from H₂ in the gas were on average 0.33 eV too low (21%), and its energies to free an H atom 0.48 eV too high (18%). Some of the measured barriers count from H₂ dissolved in the oxide, which could move that first error by 0.1 eV (6%) either way. Those are all in Si, SiGe, SiC or SiO₂, and no other material's, passivant's or step's energy was checked. r²SCAN's anharmonic X–H stretches were on average 2.6% from 12 measured ones, some of them on free surfaces. That failed our check, as it did no better between like cases than predicting no change. Against 10 measured levels of dangling bonds at Si and SiC under SiO₂, HSE06 was 0.58 eV off on average (28% of the gap). That failed our check, as it did no better between like cases than predicting no change. On Si its +1/0 levels were on average 0.31 eV too low (28%), and its 0/−1 levels 0.13 eV too high (12%). On SiC those of a C adatom over a second-layer C, which may not be the measured centre, were 2.01 eV too high (62%). Against 46 measured levels of main-group defects in bulk crystals, placed in the middle of such stacks' channels, HSE06 gave a value for 43, and was 0.13 eV off on average (7% of the gap). That missed our marks, but beat predicting no change between like cases. Against 24 measured levels of transition metals placed likewise, HSE06 was 0.18 eV off on average (13% of the gap). That passed our check. Against 9 measured levels in insulators, which are less surely assigned, HSE06 gave a value for 7, and was 0.54 eV off on average (8% of the insulator's calculated gap), mostly too low. That missed our marks, but beat predicting no change between like cases. Against 36 measured valence offsets at insulators, HSE06 was 0.73 eV off on average (36% of their size), mostly too low. That missed our marks, but beat predicting no change between like cases. HSE06's isotropic hyperfine couplings were a median of 22% from 9 measured ones. That missed our marks, but beat predicting no change between like cases. For HfO₂/SiO₂ on Si₀.₅Ge₀.₅(001), the HSE06 barrier for holes from amorphous HfO₂ into amorphous SiO₂, as a mean over its interfaces, is 0.54 eV (53%) under the median of 2 laboratories' measurements. For HfO₂/SiO₂ on Si₀.₅Ge₀.₅(001), the HSE06 barrier for electrons from Si₀.₅Ge₀.₅ into amorphous SiO₂, as a mean over its interfaces, is 0.75 eV (24%) under one laboratory's measurement. "], "members": [{"member": "As in place of the Si"}, {"member": "Sb in place of the Si"}]}, {"quantity": "the level −1/−2 with the passivant, in eV over the valence edge of Si₀.₅Ge₀.₅", "methods_and_checks": ["Plane-wave PAW DFT, with waves that fade out about a cutoff of 510 eV and end at 561, the one k-point (¼, ¼, ¼) and 0.01 eV of Gaussian smearing. The meta-GGA r²SCAN and the screened hybrid HSE06 each relaxed all the atoms, at a fixed lattice. The learned potential PET-MAD proposed the forms. Each defect is in its lowest held charge, and a group such as OH is whole unless a note says otherwise. A layer's band edges are calculated apart, in the same functional on a k-mesh, and lined up by the potential at its inner atoms. They are the bulk material's, and lack a thin layer's confinement, though a monolayer's are those of the lone sheet. A crystal's have r²SCAN's shift from spin–orbit coupling, which nothing else has, and a glass's lie in the tails of its bands. Against 10 measured activation energies of H₂'s reaction with dangling bonds and of the H's loss, with zero-point terms, HSE06 was 0.35 eV off on average (16% of their size). That missed our marks, but beat predicting no change between like cases. The others' mean misses were: HISS 0.36 eV (17%), r²SCAN 0.39 eV (18%). At the Si and Ge of a channel, its barriers counted from H₂ in the gas were on average 0.33 eV too low (21%), and its energies to free an H atom 0.48 eV too high (18%). Some of the measured barriers count from H₂ dissolved in the oxide, which could move that first error by 0.1 eV (6%) either way. Those are all in Si, SiGe, SiC or SiO₂, and no other material's, passivant's or step's energy was checked. r²SCAN's anharmonic X–H stretches were on average 2.6% from 12 measured ones, some of them on free surfaces. That failed our check, as it did no better between like cases than predicting no change. Against 10 measured levels of dangling bonds at Si and SiC under SiO₂, HSE06 was 0.58 eV off on average (28% of the gap). That failed our check, as it did no better between like cases than predicting no change. On Si its +1/0 levels were on average 0.31 eV too low (28%), and its 0/−1 levels 0.13 eV too high (12%). On SiC those of a C adatom over a second-layer C, which may not be the measured centre, were 2.01 eV too high (62%). Against 46 measured levels of main-group defects in bulk crystals, placed in the middle of such stacks' channels, HSE06 gave a value for 43, and was 0.13 eV off on average (7% of the gap). That missed our marks, but beat predicting no change between like cases. Against 24 measured levels of transition metals placed likewise, HSE06 was 0.18 eV off on average (13% of the gap). That passed our check. Against 9 measured levels in insulators, which are less surely assigned, HSE06 gave a value for 7, and was 0.54 eV off on average (8% of the insulator's calculated gap), mostly too low. That missed our marks, but beat predicting no change between like cases. Against 36 measured valence offsets at insulators, HSE06 was 0.73 eV off on average (36% of their size), mostly too low. That missed our marks, but beat predicting no change between like cases. HSE06's isotropic hyperfine couplings were a median of 22% from 9 measured ones. That missed our marks, but beat predicting no change between like cases. For HfO₂/SiO₂ on Si₀.₅Ge₀.₅(001), the HSE06 barrier for holes from amorphous HfO₂ into amorphous SiO₂, as a mean over its interfaces, is 0.54 eV (53%) under the median of 2 laboratories' measurements. For HfO₂/SiO₂ on Si₀.₅Ge₀.₅(001), the HSE06 barrier for electrons from Si₀.₅Ge₀.₅ into amorphous SiO₂, as a mean over its interfaces, is 0.75 eV (24%) under one laboratory's measurement. "], "members": [{"member": "As in place of the Si", "note": "In HSE06 these two charges are never the lowest together."}, {"member": "Sb in place of the Si", "note": "In HSE06 these two charges are never the lowest together."}]}, {"quantity": "the binding energy against the free atoms or radicals, in eV, with the Fermi level at mid-gap in Si₀.₅Ge₀.₅", "methods_and_checks": ["Plane-wave PAW DFT, with waves that fade out about a cutoff of 510 eV and end at 561, the one k-point (¼, ¼, ¼) and 0.01 eV of Gaussian smearing. The meta-GGA r²SCAN and the screened hybrid HSE06 each relaxed all the atoms, at a fixed lattice. The learned potential PET-MAD proposed the forms. Each defect is in its lowest held charge, and a group such as OH is whole unless a note says otherwise. A layer's band edges are calculated apart, in the same functional on a k-mesh, and lined up by the potential at its inner atoms. They are the bulk material's, and lack a thin layer's confinement, though a monolayer's are those of the lone sheet. A crystal's have r²SCAN's shift from spin–orbit coupling, which nothing else has, and a glass's lie in the tails of its bands. Against 10 measured activation energies of H₂'s reaction with dangling bonds and of the H's loss, with zero-point terms, HSE06 was 0.35 eV off on average (16% of their size). That missed our marks, but beat predicting no change between like cases. The others' mean misses were: HISS 0.36 eV (17%), r²SCAN 0.39 eV (18%). At the Si and Ge of a channel, its barriers counted from H₂ in the gas were on average 0.33 eV too low (21%), and its energies to free an H atom 0.48 eV too high (18%). Some of the measured barriers count from H₂ dissolved in the oxide, which could move that first error by 0.1 eV (6%) either way. Those are all in Si, SiGe, SiC or SiO₂, and no other material's, passivant's or step's energy was checked. r²SCAN's anharmonic X–H stretches were on average 2.6% from 12 measured ones, some of them on free surfaces. That failed our check, as it did no better between like cases than predicting no change. Against 10 measured levels of dangling bonds at Si and SiC under SiO₂, HSE06 was 0.58 eV off on average (28% of the gap). That failed our check, as it did no better between like cases than predicting no change. On Si its +1/0 levels were on average 0.31 eV too low (28%), and its 0/−1 levels 0.13 eV too high (12%). On SiC those of a C adatom over a second-layer C, which may not be the measured centre, were 2.01 eV too high (62%). Against 46 measured levels of main-group defects in bulk crystals, placed in the middle of such stacks' channels, HSE06 gave a value for 43, and was 0.13 eV off on average (7% of the gap). That missed our marks, but beat predicting no change between like cases. Against 24 measured levels of transition metals placed likewise, HSE06 was 0.18 eV off on average (13% of the gap). That passed our check. Against 9 measured levels in insulators, which are less surely assigned, HSE06 gave a value for 7, and was 0.54 eV off on average (8% of the insulator's calculated gap), mostly too low. That missed our marks, but beat predicting no change between like cases. Against 36 measured valence offsets at insulators, HSE06 was 0.73 eV off on average (36% of their size), mostly too low. That missed our marks, but beat predicting no change between like cases. HSE06's isotropic hyperfine couplings were a median of 22% from 9 measured ones. That missed our marks, but beat predicting no change between like cases. For HfO₂/SiO₂ on Si₀.₅Ge₀.₅(001), the HSE06 barrier for holes from amorphous HfO₂ into amorphous SiO₂, as a mean over its interfaces, is 0.54 eV (53%) under the median of 2 laboratories' measurements. For HfO₂/SiO₂ on Si₀.₅Ge₀.₅(001), the HSE06 barrier for electrons from Si₀.₅Ge₀.₅ into amorphous SiO₂, as a mean over its interfaces, is 0.75 eV (24%) under one laboratory's measurement. "], "members": [{"member": "Cl", "note": "The stack was built round an H atom at this site, so a larger passivant may have less room than one that was there as the insulator grew.", "HSE06": 3.8, "HISS": 3.87, "r²SCAN": 3.97}, {"member": "F", "note": "The stack was built round an H atom at this site, so a larger passivant may have less room than one that was there as the insulator grew.", "HSE06": 5.98, "HISS": 6.11, "r²SCAN": 6.15}, {"member": "H", "HSE06": 3.52, "HISS": 3.6, "r²SCAN": 3.55}, {"member": "NH₂", "note": "The stack was built round an H atom at this site, so a larger passivant may have less room than one that was there as the insulator grew.", "HSE06": 3.88, "HISS": 3.99, "r²SCAN": 3.95}, {"member": "O", "note": "At mid-gap HSE06 has the charge 0 when bare, and −1 with the passivant. The stack was built round an H atom at this site, so a larger passivant may have less room than one that was there as the insulator grew. In HSE06 the passivant isn't only a cap, as it also bonds to other atoms: in charge −1, Si175. Such a charge's energies aren't those of one bond.", "HSE06": 7.44, "HISS": 7.47, "r²SCAN": 7.7}, {"member": "OH", "note": "The stack was built round an H atom at this site, so a larger passivant may have less room than one that was there as the insulator grew.", "HSE06": 4.85, "HISS": 4.96, "r²SCAN": 4.97}, {"member": "SH", "note": "The stack was built round an H atom at this site, so a larger passivant may have less room than one that was there as the insulator grew.", "HSE06": 2.76, "HISS": 2.82, "r²SCAN": 2.9}], "agreement": {"margin": 0.05, "all methods": {"on_each_member's_sign": {"agree": 7, "disagree": 0}, "on_each_pair's_order": {"agree": 20, "disagree": 0, "too_close_to_tell": 1}}, "HISS against HSE06": {"on_each_member's_sign": {"agree": 7, "disagree": 0}, "on_each_pair's_order": {"agree": 21, "disagree": 0}, "mean_difference": 0.0843, "mean_absolute_difference_as_percent_of_the_mean_size": 1.8, "mean_absolute_difference_in_changes_between_members_as_percent_of_their_mean_size": 2.2}, "r²SCAN against HSE06": {"on_each_member's_sign": {"agree": 7, "disagree": 0}, "on_each_pair's_order": {"agree": 20, "disagree": 0, "too_close_to_tell": 1}, "mean_difference": 0.137, "mean_absolute_difference_as_percent_of_the_mean_size": 3.0, "mean_absolute_difference_in_changes_between_members_as_percent_of_their_mean_size": 4.7}}}]}